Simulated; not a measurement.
{"material": "PtIn₂ with Sn on 4 of 14 In sites", "family": "alloyed compounds of solder joints and wire bonds", "design": {"compound": "PtIn2", "pad_additive": "none", "pad_percent": 50, "solder_additive": "Sn", "solder_percent": 30}, "formula": "Pt7In10Sn4", "started_from": "a measured structure of the plain compound (source paper unknown; Crystallography Open Database 9009697)", "space_group_of_that_start": "Fm-3m", "method": "r²SCAN, at 0 K, with the cell and atoms relaxed and without spin–orbit coupling", "check_against_measurements": {"summary": "For plain compounds the change of volume passed its check against diffraction, where differences between two missed by 1.6 percentage points (root mean square, 106 crystals), or 2.1 for those of Fe and Co (19). So did an additive's effect on it in alloys without Fe or Co, missing by 0.8 in 10 series. The heat was compared with calorimetry on 52 crystals, and on 11 additions, whose effects it missed by 3.7 kJ for each mole of atoms, against a bar of 2.5, and the energy above rivals is unchecked.", "properties": {"change of volume": {"bar": "missed, with an error in an additive's effect of 1.01 percentage points in alloys with Fe or Co, the only ones that missed, against a bar of 1 and 1.7 for predicting no change", "least_change_taken_as_resolved": "2.2 percentage points"}, "heat of reaction": {"bar": "missed, with an error in a change of 11 kJ for each mole of atoms, against a bar of 8 and 27 for predicting no change", "least_change_taken_as_resolved": "11.1 kJ/mol of atoms"}}}, "warnings": "The compound is in the lowest of the ordered structures that were tried, which isn't always the one that is known, and it may form only when hot or under pressure. Most measured compounds of Cu, Ni, Fe and Co give out more heat than is calculated, so a positive heat needn't mean that one doesn't form. The rivals are the elements and a list of binary compounds, calculated in the same way, with no solid solutions or ternary compounds. Phonons aren't tested.", "volume_change_on_forming_from_the_solid_elements_percent": -4.0, "heat_of_formation_kJ_per_mole_of_atoms": -58.46, "energy_above_its_rivals_kJ_per_mole_of_atoms": -2.16, "rivals_lowest_mixture_by_shares_of_the_atoms": {"PtIn2": 0.714, "PtSn2": 0.286}, "largest_move_of_an_atom_on_relaxing_angstrom": 0.08, "largest_strain_of_the_cells_shape_percent": 0.1, "passes_the_test_of_stability": true, "test_of_stability": "On relaxing, no atom moves by over 0.6 Å and the cell's shape strains by at most 12%. The crystal also lies at most 5 kJ for each mole of atoms above its rivals, or, if the compound without additives already lies above its own rivals, at most 5 kJ more than that.", "volume_cubic_angstrom_per_atom": 21.943, "density_g_per_cm3": 10.77, "structure_before_relaxing": {"cell_angstrom": [[7.8574, 0.0, 0.0], [-1.3096, 7.7475, 0.0], [-1.3096, -1.5495, 7.591]], "symbols": ["Pt", "In", "In", "Pt", "In", "In", "Pt", "In", "In", "Pt", "Sn", "Sn", "Pt", "In", "In", "Pt", "In", "Sn", "Pt", "Sn", "In"], "fractional_positions": [[0.85714, 0.92857, 0.71429], [0.53571, 0.89286, 0.82143], [0.89286, 0.82143, 0.03571], [0.71429, 0.35714, 0.42857], [0.39286, 0.32143, 0.53571], [0.75, 0.25, 0.75], [0.42857, 0.21429, 0.85714], [0.10714, 0.17857, 0.96429], [0.46429, 0.10714, 0.17857], [0.14286, 0.07143, 0.28571], [0.82143, 0.03571, 0.39286], [0.17857, 0.96429, 0.60714], [0.57143, 0.78571, 0.14286], [0.25, 0.75, 0.25], [0.60714, 0.67857, 0.46429], [0.28571, 0.64286, 0.57143], [0.96429, 0.60714, 0.67857], [0.32143, 0.53571, 0.89286], [0.0, 0.5, 0.0], [0.67857, 0.46429, 0.10714], [0.03571, 0.39286, 0.32143]]}, "structure_after_relaxing": {"cell_angstrom": [[7.8485, 0.0005, 0.0045], [-1.3076, 7.7419, 0.0008], [-1.3038, -1.5469, 7.5825]], "symbols": ["Pt", "In", "In", "Pt", "In", "In", "Pt", "In", "In", "Pt", "Sn", "Sn", "Pt", "In", "In", "Pt", "In", "Sn", "Pt", "Sn", "In"], "fractional_positions": [[0.8617, 0.93182, 0.70645], [0.54528, 0.90047, 0.82464], [0.8968, 0.8218, 0.02937], [0.7134, 0.35177, 0.42018], [0.39514, 0.32387, 0.53321], [0.75002, 0.25133, 0.74589], [0.42805, 0.22124, 0.85975], [0.1032, 0.1782, 0.97063], [0.45472, 0.09953, 0.17536], [0.1383, 0.06818, 0.29355], [0.81524, 0.03192, 0.38546], [0.18476, 0.96808, 0.61454], [0.57195, 0.77876, 0.14025], [0.24998, 0.74867, 0.25411], [0.60486, 0.67613, 0.46679], [0.2866, 0.64823, 0.57982], [0.95736, 0.60427, 0.67412], [0.31793, 0.53801, 0.89318], [-0.0, 0.5, -0.0], [0.68207, 0.46199, 0.10682], [0.04264, 0.39573, 0.32588]]}, "additives_sites": "One ordered arrangement, the lowest that the learned potential PET-MAD found on relaxing candidates. It also gave the starting volume.", "unused_percentage": "Where the design's additive is \"none\", nothing is added, and the percentage beside it has no effect.", "run_times": ["search of arrangements with the learned potential PET-MAD (21 atoms): 38 s on 16 vCPUs (AMD EPYC).", "r²SCAN relaxation of the cell, 2 runs (21 atoms): 197 to 339 s each on 16 vCPUs (AMD EPYC, Intel Xeon).", "r²SCAN bands in the DFT code (21 atoms): 183 s on 16 vCPUs (Intel Xeon)."]}